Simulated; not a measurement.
{"formula": "Na3Sc2UTe6", "space_group": "C2/m", "property": "Bader charges", "method": {"name": "r²SCAN+rVV10, with Bader's analysis of the density", "program": "our DFT code", "known_error": "In our tests on over 100 crystals, our DFT code's and VASP's mean charges of an element differed by 0.01 e in the median, and by about 0.3 e at most, in perchlorates, where our DFT code's match a calculation with all the electrons."}, "notes": ["A Bader charge is not an oxidation state: in a salt it's usually smaller, and in an alloy it also counts how the atoms share the space.", "Our own script averages the atoms' charges, and gives any maximum of the density on a bond between two like atoms of a non-metal or metalloid to those atoms.", "The values leave out spin–orbit coupling.", "The remaining notes are on the crystal's structure and ground state.", "A partly filled 5f shell has several states in r²SCAN, and a calculation can end in one that is up to 0.1 eV per atom above the lowest, with another gap and another ranking of the magnetic orders.", "The ground state's moments on uranium are the spins alone, without the orbital moments that spin–orbit coupling brings. The real moments on uranium, and their order, may be quite different, or they may vanish.", "r²SCAN+rVV10 can choose the wrong magnetic order, or give one to a crystal that really has none."], "caution": "The crystal's structure or ground state is in some doubt; see the notes after the results.", "values": {"mean_charges_e": {"Na": 0.85, "Sc": 1.71, "U": 1.71, "Te": -1.28}, "mean_basin_volumes_Å3": {"Na": 10.0, "Sc": 12.1, "U": 23.7, "Te": 46.9}}, "structure": {"cell": {"a": 7.481, "b": 12.964, "c": 7.823, "beta": 108.7}, "sites": [["Na", "2a", 0, 0, 0], ["Na", "4g", 0, 0.3396, 0], ["Sc", "4h", 0, 0.1678, 0.5], ["U", "2d", 0, 0.5, 0.5], ["Te", "4i", 0.2246, 0, 0.7285], ["Te", "8j", 0.2528, 0.3243, 0.7298]], "relaxed_in": "r²SCAN+rVV10", "starting_structure": "a calculated one from the Alexandria database"}, "ground_state": {"method": "r²SCAN+rVV10", "program": "our DFT code", "energy_above_hull_meV_per_atom": 10, "magnetic_order": "antiferromagnetic"}, "notes_on_the_results": {"notes": ["The remaining notes are on the crystal's structure and ground state.", "The ground state's band edges weren't searched for again with spin–orbit coupling, so its gap with that may be too wide.", "In r²SCAN+rVV10, a gap as narrow as this crystal's is often half the real one, or less."]}, "run_times": {"this_property": ["Our DFT code, r²SCAN+rVV10 single point with Bader charges (24 atoms, 90 k-points, spin-polarised): 6.1 min on 16 vCPUs (Intel Xeon)."]}}